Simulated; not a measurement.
{"formula": "Ag2V4O11", "space_group": "C2/m", "property": "point defect", "of": {"defect": "Ag vacancy"}, "method": {"name": "r²SCAN supercell at one k-point, searched from several starting structures in PBEsol, corrected for its size, and set against HSE06's band edges", "program": "VASP 6.6.1, with our DFT code for the band edges and the permittivity, and pydefect 0.10.1 for the correction", "known_error": "This sort of defect wasn't checked systematically, but donors' levels deeper than 0.1 eV were 0.4 eV from measured ones on average, and anion vacancies' 0.6 eV, and localised holes were up to 0.8 eV too deep; formation energies were 0.5 eV off for Schottky and Frenkel pairs, nearly all in halides, and a like calculation of neutral oxygen vacancies was 0.8 eV off."}, "notes": ["Charges from +1 to −1 were calculated, in a supercell of 102 atoms whose images lie 10.1 Å apart. There, at one mean-value k-point, away from Γ, VASP relaxed nine defect structures with PBEsol, and then, with r²SCAN, the best at each charge that the defect held. A relaxation stops, often at its first step in the second functional, once it is predicted to gain under 4 meV more in the first or 8 meV in the second, and that gain is counted. One that runs out of steps may have up to 50 meV left. The size correction (after Kumagai and Oba) uses a static permittivity of 10 to 51 by axis.", "The remaining notes are on the crystal's structure and ground state.", "r²SCAN puts Cu's and Ag's filled d levels too high, so such a compound's gap is typically 0.8 to 1.5 eV too narrow, and can close."], "caution": "Some of these results are doubtful; see the notes after them.", "structure": {"cell": {"a": 15.271, "b": 3.542, "c": 9.449, "beta": 127.24}, "sites": [["Ag", "4i", 0.1172, 0, 0.7261], ["V", "4i", 0.1461, 0, 0.15], ["V", "4i", 0.3663, 0, 0.5776], ["O", "2a", 0, 0, 0], ["O", "4i", 0.1652, 0, 0.4092], ["O", "4i", 0.1782, 0, 0.0172], ["O", "4i", 0.3187, 0, 0.3584], ["O", "4i", 0.3465, 0, 0.7819], ["O", "4i", 0.5005, 0, 0.3119]], "relaxed_in": "r²SCAN", "starting_structure": "a measured one from the Crystallography Open Database"}, "values": {"host_band_gap_eV": 1.9, "stable_charges": [0, -1], "further_charges_may_be_stable": true, "transition_levels": [{"charges": "0/-1", "above_valence_band_eV": 0.54, "below_conduction_band_eV": 1.35, "kind": "hole localised at the defect"}], "formation_energy_with_fermi_level_at_valence_band_top_eV": {"0": 1.78, "-1": 2.33}, "formation_energy_with_fermi_level_in_mid_gap_eV": 1.38, "growth_for_these_energies": {"chemical_potentials_from_elements_at_0_K_eV": {"Ag": 0.0}, "in_equilibrium_with": ["elemental Ag", "solid AgV₃O₈ from the Materials Project", "solid AgVO₃ from the Materials Project"]}, "unpaired_electrons": {"0": 1, "-1": 0}}, "ground_state": {"method": "r²SCAN", "program": "our DFT code", "energy_above_hull_meV_per_atom": 4, "magnetic_order": "none"}, "notes_on_the_results": {"notes": ["Aligned by the mean electrostatic potential, HSE06's valence-band top lies 0.69 eV below r²SCAN's, and its conduction-band bottom 0.43 eV above r²SCAN's, whose gap is 0.78 eV with the supercell's settings. Unless it is said below, a deep level stays put while those edges move, so its depth changes by that edge's shift.", "At the level (0/−1) the hole is localised on a single Ag (one with 5 O neighbours). Its energy is taken from the orbital that it empties, in the distorted cell with that orbital filled, since r²SCAN would spread it out, and moves with the valence-band top from r²SCAN to HSE06. In our tests holes that spread this far over their neighbours came out 0.2 to 0.3 eV too deep in a cell of the usual size. It isn't known whether the defect can turn positive, since no starting structure put a second hole into the first one's distortion.", "At a charge of −1, its 5 nearest O (at first 2.31 to 2.39 Å away) move about 0.1 Å outwards. At a charge of 0 the defect has the localised hole. 52% of its orbital is on one Ag, with 6% on one O nearby. The Ag's 5 bonds to O, of 2.30 to 2.41 Å, change by between −0.15 and +0.17 Å. The Ag moves 0.23 Å relative to those neighbours.", "By these energies the crystal can't form from O₂ at 1000 K and 1 bar (−1.10 eV for O), so, of the growths that its competing phases allow, the one that needs the least of that gas is taken, whether or not it is the best. These energies put the crystal 4 meV per atom above its competing phases of other formulas, which is within the functional's error, so it is taken as level with them, which narrows the chemical potentials' range or fixes them.", "The following capture's numbers are only for information, and aren't settled, since the carrier is loosely trapped, and in GaN such a one's emission came out 0.8 eV too low. At a charge of 0 the defect can capture an electron from the conduction-band bottom, which frees 1.35 eV. The atoms then move, by 2.9 amu^½ Å in mass-weighted distance, and give 0.45 eV to phonons, so the emission peaks at 0.90 eV. Of that relaxation, 0.18 eV is the correction for the cell's size, mostly for the ions' polarisation beyond it. The motion and its forces are only those within the cell. By the forces that set off that motion, the phonons' mean energy is 60 meV, and so the Huang–Rhys factor is 7.6. That makes the band 0.39 eV wide at half its height in the cold, and 0.43 eV at 300 K. The two states' parabolas cross 0.45 eV up, which is the classical barrier to capture without light. Any error in HSE06's gap passes into these energies.", "By this method a hole also traps itself in the perfect crystal, by 0.36 eV, so no more than the rest of its depth binds it to the defect."]}, "run_times": {"this_property": ["Our DFT code, r²SCAN single point (17 atoms, 48 k-points): 9 s on 4 vCPUs (AMD EPYC).", "Our DFT code, HSE06 single point with band energies (17 atoms, 81 k-points, bands at 8 k-points): 3.9 min on 16 vCPUs (AMD EPYC).", "Our DFT code, r²SCAN single point with band energies (17 atoms, 108 k-points, bands at 4 k-points): 21 s on 4 vCPUs (AMD EPYC).", "Our DFT code, r²SCAN DFPT Γ-point phonons, permittivity and Born charges with their ground state (17 atoms, 120 k-points, further k-points of its own for the field's response): 73 s on 16 vCPUs (AMD EPYC).", "pydefect, finite-size charge corrections, 15 runs: 2 to 4 s each on 4 vCPUs (AMD EPYC), summing to 40 s.", "Its runs, timed or not, include those on the perfect crystal, and any on an element, but not those behind its hull of competing phases."]}}